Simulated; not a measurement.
{"formula": "V4W3Fe", "space_group": "P4/mmm", "property": "plasma frequency and Fermi velocity", "method": {"name": "r²SCAN", "program": "The DFT code and BoltzTraP2 26.3.1", "known_error": "In our tests on 28 metals, its plasma frequencies missed the measured ones by 13% in the median and were mostly too high, most of all in the magnets Fe and FeSn, at 1.7 and 2.6 times the measured."}, "notes": ["BoltzTraP2 interpolated the bands from 1584 irreducible k-points. The sums over the Fermi surface are at 300 K, without spin–orbit coupling. The plasma frequency is Drude's, unscreened. All electrons are taken to have one mean free path λ, which isn't calculated. Correlations that make electrons heavier are left out.", "These are the figures of the magnetic order that is given, and can change much with that order.", "The remaining notes are on the crystal's structure and ground state.", "r²SCAN puts the magnetic metals Cr, Fe and Co too low in energy beside many of their compounds, so one that has been made can seem unstable, most of all where that element is among its competing phases.", "r²SCAN can give a metal moments that are too large, or that the real one lacks, and can choose the wrong order."], "caution": "The crystal's structure or ground state is in some doubt; see the notes after the results.", "values": {"plasma_frequency_eV": 4.94, "rms_fermi_velocity_1e5_m_per_s": 5.27, "resistivity_times_mean_free_path_1e-16_ohm_m2": 11.3, "lowest_plasma_frequency_eV": 3.42, "highest_plasma_frequency_eV": 5.55, "resistivity_times_mean_free_path_along_best_axis_1e-16_ohm_m2": 9.07, "resistivity_times_mean_free_path_along_worst_axis_1e-16_ohm_m2": 22.7}, "structure": {"cell": {"a": 3.045, "c": 12.094}, "sites": [["V", "2g", 0, 0, 0.128], ["V", "2g", 0, 0, 0.3811], ["W", "1c", 0.5, 0.5, 0], ["W", "2h", 0.5, 0.5, 0.2552], ["Fe", "1d", 0.5, 0.5, 0.5]], "relaxed_in": "r²SCAN", "starting_structure": "a calculated one from the Alexandria database"}, "ground_state": {"method": "r²SCAN", "program": "dft", "energy_above_hull_meV_per_atom": 24, "magnetic_order": "antiferromagnetic", "kind_of_order_is_decided_in_this_method": false}, "notes_on_the_results": {"notes": ["The plasma frequency is 5.55 eV in the ab plane and 3.42 along c, with a root mean square of 4.94. On their own k-mesh, these sums have 0.47 states per eV and atom at the Fermi level.", "The resistivity times λ is 9.07 × 10⁻¹⁶ Ω m² in the ab plane and 22.7 along c, with a harmonic mean of 11.3.", "The remaining notes are on the crystal's structure and ground state.", "The magnetic order is undecided, since the lowest states are too close to rank with confidence."]}, "run_times": {"this_property": ["r²SCAN single point with band energies, 13 runs (16 atoms, 392 k-points, spin-polarised): from 33 s (bands at 55 k-points) to 84 s (bands at 320 k-points) on 16 vCPUs (AMD EPYC), summing to 12 min.", "BoltzTraP2, band interpolation and Boltzmann transport, 5 runs (16 atoms, 34 bands): from 13 s (55 irreducible k-points) to 46 s (1,584 irreducible k-points) on 4 vCPUs (AMD EPYC), summing to 1.8 min.", "Together these used 3.4 vCPU-hours."]}}